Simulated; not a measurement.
{"material": "amorphous SiO₂/largely crystalline HfO₂ with an oxide layer of 75% Ca and 25% Sc", "family": "dipole layers between amorphous silica and largely crystalline hafnia", "design": {"dopant": "Ca", "codopant": "Sc", "share": 25}, "added_cations_1e14_per_cm2": {"Ca": 5.44, "Sc": 1.81}, "method": "Learned potentials made this structure. NEP89 quenched the two films, and PET-MAD relaxed them, and then, with every mass set to 25 u, melted the middle of the stack at 5000 K, held it at 3200 K for 4.5 ps, cooled it to 1400 K in 9 ps and then to 100 K, and relaxed it. r²SCAN at 500 eV (PAW, Γ point, dipole correction) then relaxed it for up to 12 steps, towards 0.12 eV/Å. Atoms tagged 0 stayed where the potentials put them, and those tagged 2 moved as one body. The undoped stacks' and crystalline oxides' values were calculated beforehand in the DFT code, with the same PAW files. A threshold shift is the vacuum step of a blank, which is the same stack with a layer of HfO₂, less this stack's.", "check_against_measurements": "This method missed its check: for six elements, differences between mean shifts were 0.32 V off, where 0.25 was allowed and predicting no change gives 0.44. That supports a large change's direction, and not its size. The other quantities are unchecked. No measured shift was compared for Ca. Measured with Sc alone, in other stacks: −0.05 V for a whole film of its oxide, with fixed charge taken out (Adachi et al., ECS Transactions 11(4), 157, 2007).", "limits": "There is no silicon channel, gate metal or fixed charge, and the layer was put at the interface by hand. The potentials have no explicit long-range electrostatics. PET-MAD's energies favour large dipoles more than r²SCAN's do, so it probably exaggerates differences between layers. The slab's free faces can set its gap. The melt's height is fixed by an assumed volume for each oxide, which the added thickness mostly repeats.", "note": "This is one small glass. Its step scatters from glass to glass by 0.6 to 1.2 V, depending on the layer, so only the mean of many is a prediction. A state's shares are as the DFT code divides it among the atoms, and another division would give other shares.", "zero_of_the_shifts": "The blank only adds HfO₂ to HfO₂, which should shift nothing, yet its vacuum step lies 0.26 ± 0.05 V from that of the stack with no layer, for an unknown cause. So the zero of these shifts is unsure by about that much, and those from the blank were mostly more negative than the measured ones.", "threshold_shift_of_all_cells_V": {"mean": -0.64, "standard_error": 0.078, "cells": 128, "mean_from_the_stack_with_no_layer": -0.376}, "r2SCAN": {"vacuum_step_hafnia_less_silica_eV": -1.61, "slab_gap_eV": 4.122, "highest_filled_state_shares": {"Si": 0.0, "O": 0.92, "Hf": 0.03, "Sc": 0.02, "Ca": 0.02}, "lowest_empty_state_shares": {"Si": 0.02, "O": 0.5, "Hf": 0.4, "Sc": 0.03, "Ca": 0.06}, "threshold_shift_V": 0.066, "largest_force_left_eV_per_angstrom": 0.804, "dopants": {"Ca": {"effective_coordination_number": 4.32, "oxygen_bond_angstrom": 2.316, "share_of_its_oxygens_on_Si": 0.45, "share_of_its_oxygens_on_Hf": 0.45}, "Sc": {"effective_coordination_number": 3.85, "oxygen_bond_angstrom": 2.051, "share_of_its_oxygens_on_Si": 0.22, "share_of_its_oxygens_on_Hf": 0.56}}, "Si_O_Si_bridges": 43, "oxygens_on_one_Si": 10, "O_O_bonds": 0}, "structure_from_the_learned_potentials": {"cell_angstrom": [10.5, 10.5, 29.0], "elements": "Si O Si Si Si O O O O Si O O Si O O O O O Si O O Si O O Si Si O Si O Si O O O O Si O O Si O Si O O O Si Si O Si Si Si O Si O O O Si O O O O O O O O Si O O O O O Si O O Hf O Hf O O O O O O Hf O O O Hf Hf O Hf O O Hf Hf Hf O O Hf O Hf O O Hf Hf Hf O Hf O O O Hf O O Hf Hf Hf O O O O O O Hf O O Hf O O O O O O O O O O Hf O O Hf Hf O O O O O O O O Sc Ca Ca O O Ca O Ca O Ca Sc Ca O", "tags": "00001001110001000001110011011001110110111000011011000011100110111100100022121212221221212222211121112112212222112212212112211122222111111211111111111111111111111", "positions_angstrom": [[8.664, 9.329, 6.436], [10.185, 8.838, 6.375], [7.684, 6.596, 6.289], [7.259, 2.282, 8.715], [8.742, 8.554, 11.356], [2.057, 10.131, 6.357], [5.978, 1.662, 7.921], [2.772, 5.396, 11.244], [4.15, 7.594, 12.121], [2.862, 2.393, 9.286], [9.453, 3.037, 5.442], [3.985, 9.291, 7.832], [4.941, 5.082, 6.462], [1.093, 10.294, 10.55], [10.035, 4.465, 7.691], [1.264, 8.725, 8.421], [8.048, 9.364, 7.956], [1.68, 3.224, 8.488], [7.469, 8.053, 8.755], [5.494, 9.577, 13.13], [3.71, 7.179, 9.493], [1.95, 0.615, 11.644], [6.226, 5.941, 5.946], [8.746, 0.332, 5.826], [5.34, 4.45, 9.445], [3.17, 6.935, 10.977], [8.416, 2.32, 7.599], [8.221, 1.218, 11.468], [4.206, 3.248, 9.537], [5.539, 1.998, 6.375], [4.389, 0.881, 6.105], [0.741, 6.142, 12.607], [9.51, 2.219, 11.538], [7.616, 1.35, 9.978], [3.386, 0.126, 7.146], [2.534, 1.877, 10.81], [0.435, 5.006, 10.112], [2.026, 5.938, 6.31], [8.742, 10.163, 11.685], [4.39, 9.264, 12.059], [6.814, 3.746, 9.21], [6.88, 1.986, 5.452], [7.811, 8.13, 5.688], [4.512, 8.522, 9.133], [0.859, 4.606, 8.605], [9.869, 2.852, 14.13], [0.065, 2.503, 12.734], [1.22, 8.806, 6.799], [1.193, 5.065, 11.535], [5.482, 5.16, 10.874], [9.922, 4.499, 6.062], [8.8, 5.603, 5.667], [1.813, 5.718, 7.91], [5.887, 7.891, 8.615], [3.653, 7.314, 15.914], [1.11, 3.658, 12.31], [7.542, 8.087, 10.362], [4.932, 5.23, 8.066], [3.539, 5.602, 5.844], [1.883, 7.909, 10.969], [3.088, 10.222, 12.402], [0.9, 5.006, 5.546], [4.64, 9.49, 10.443], [0.947, 8.782, 10.002], [9.983, 8.237, 10.372], [8.353, 7.855, 12.726], [4.967, 3.49, 6.151], [1.839, 7.519, 6.056], [2.207, 7.523, 15.072], [8.409, 1.913, 6.028], [7.998, 6.759, 7.903], [3.024, 1.074, 8.39], [6.118, 5.321, 22.032], [7.23, 3.571, 21.742], [4.632, 0.007, 19.441], [9.951, 0.069, 21.544], [0.209, 6.604, 17.545], [7.56, 1.822, 23.556], [8.06, 10.433, 18.256], [4.751, 1.819, 23.508], [9.95, 3.564, 21.54], [3.454, 0.068, 23.131], [5.622, 6.919, 17.97], [1.982, 0.068, 21.739], [7.231, 0.073, 21.742], [9.008, 7.01, 16.33], [0.866, 1.818, 22.021], [5.843, 5.201, 19.974], [0.868, 8.818, 22.024], [2.31, 8.82, 23.554], [2.309, 1.821, 23.547], [8.706, 3.569, 23.129], [0.868, 5.317, 22.022], [9.907, 3.573, 19.494], [8.592, 2.152, 19.253], [8.094, 2.369, 16.296], [6.119, 8.823, 22.03], [5.967, 3.673, 17.857], [9.855, 6.962, 19.391], [8.628, 5.134, 19.394], [4.702, 0.071, 21.548], [4.281, 7.25, 19.383], [1.914, 5.261, 17.98], [8.705, 0.071, 23.131], [7.562, 5.32, 23.558], [1.898, 1.87, 18.094], [10.004, 1.82, 23.5], [4.752, 5.32, 23.506], [1.98, 7.068, 21.74], [6.116, 1.822, 22.031], [8.173, 8.628, 15.663], [3.387, 1.678, 19.421], [3.454, 7.068, 23.132], [3.452, 3.568, 23.131], [9.708, 0.195, 19.344], [9.949, 7.068, 21.54], [4.752, 8.818, 23.503], [3.351, 9.008, 19.223], [2.309, 5.318, 23.552], [0.012, 8.823, 19.775], [5.909, 1.861, 19.858], [8.708, 7.069, 23.132], [7.562, 8.825, 23.557], [0.608, 1.839, 19.943], [4.563, 3.561, 19.412], [3.314, 5.378, 19.518], [4.701, 7.069, 21.547], [10.004, 5.317, 23.497], [4.701, 3.569, 21.548], [1.981, 3.57, 21.735], [10.004, 8.814, 23.5], [7.726, 5.466, 16.399], [3.088, 6.839, 17.435], [5.831, 8.851, 19.893], [0.351, 0.501, 17.803], [1.191, 5.958, 14.528], [0.69, 5.365, 19.822], [7.23, 7.072, 21.747], [7.082, 1.731, 17.933], [6.946, 5.498, 18.289], [0.599, 3.494, 17.848], [3.249, 3.611, 17.754], [7.06, 4.532, 13.596], [2.232, 1.376, 16.248], [5.461, 0.465, 17.575], [7.2, 1.456, 12.661], [4.484, 8.686, 15.945], [8.248, 7.353, 18.231], [4.009, 4.057, 15.8], [7.538, 9.759, 13.803], [6.475, 6.411, 12.483], [2.019, 4.694, 15.779], [4.525, 2.661, 14.604], [10.33, 1.55, 15.911], [9.803, 5.769, 14.958], [5.645, 3.088, 12.709], [1.0, 1.152, 12.865], [6.566, 8.89, 17.359], [8.292, 4.058, 14.959], [3.991, 0.399, 15.305], [4.388, 5.983, 15.275]]}, "structure_after_r2SCAN": {"cell_angstrom": [10.5, 10.5, 29.0], "elements": "Si O Si Si Si O O O O Si O O Si O O O O O Si O O Si O O Si Si O Si O Si O O O O Si O O Si O Si O O O Si Si O Si Si Si O Si O O O Si O O O O O O O O Si O O O O O Si O O Hf O Hf O O O O O O Hf O O O Hf Hf O Hf O O Hf Hf Hf O O Hf O Hf O O Hf Hf Hf O Hf O O O Hf O O Hf Hf Hf O O O O O O Hf O O Hf O O O O O O O O O O Hf O O Hf Hf O O O O O O O O Sc Ca Ca O O Ca O Ca O Ca Sc Ca O", "tags": "00001001110001000001110011011001110110111000011011000011100110111100100022121212221221212222211121112112212222112212212112211122222111111211111111111111111111111", "positions_angstrom": [[8.664, 9.329, 6.436], [10.185, 8.838, 6.375], [7.684, 6.596, 6.289], [7.259, 2.282, 8.715], [8.709, 8.676, 11.361], [2.057, 10.131, 6.357], [5.978, 1.662, 7.921], [2.684, 5.378, 11.236], [3.97, 7.576, 12.097], [2.859, 2.398, 9.286], [9.453, 3.037, 5.442], [3.985, 9.291, 7.832], [4.941, 5.082, 6.462], [1.108, 10.323, 10.559], [10.035, 4.465, 7.691], [1.264, 8.725, 8.421], [8.048, 9.364, 7.956], [1.68, 3.224, 8.488], [7.469, 8.053, 8.755], [5.556, 9.273, 12.94], [3.694, 7.175, 9.47], [1.914, 0.679, 11.661], [6.226, 5.941, 5.946], [8.746, 0.332, 5.826], [5.332, 4.448, 9.446], [3.074, 6.905, 10.912], [8.416, 2.32, 7.599], [8.152, 1.334, 11.456], [4.208, 3.242, 9.521], [5.539, 1.998, 6.375], [4.389, 0.881, 6.105], [0.575, 6.204, 12.506], [9.434, 2.314, 11.585], [7.632, 1.34, 9.942], [3.386, 0.126, 7.146], [2.493, 1.932, 10.814], [0.392, 4.978, 10.101], [2.026, 5.938, 6.31], [8.678, 10.287, 11.696], [4.283, 9.224, 12.026], [6.811, 3.743, 9.223], [6.88, 1.986, 5.452], [7.811, 8.13, 5.688], [4.512, 8.522, 9.133], [0.859, 4.606, 8.605], [9.663, 2.879, 14.175], [-0.031, 2.553, 12.826], [1.22, 8.806, 6.799], [1.11, 5.051, 11.546], [5.441, 5.188, 10.867], [9.922, 4.499, 6.062], [8.8, 5.603, 5.667], [1.813, 5.718, 7.91], [5.887, 7.891, 8.615], [3.459, 8.042, 15.798], [1.012, 3.696, 12.386], [7.519, 8.146, 10.376], [4.932, 5.23, 8.066], [3.539, 5.602, 5.844], [1.788, 7.87, 10.906], [3.091, 10.298, 12.4], [0.9, 5.006, 5.546], [4.561, 9.491, 10.428], [0.911, 8.832, 9.984], [9.915, 8.378, 10.335], [8.364, 8.009, 12.758], [4.967, 3.49, 6.151], [1.839, 7.519, 6.056], [2.099, 8.221, 14.829], [8.409, 1.913, 6.028], [7.998, 6.759, 7.903], [3.024, 1.074, 8.39], [5.619, 6.178, 21.915], [6.73, 4.429, 21.624], [4.104, 0.838, 19.325], [9.452, 0.926, 21.427], [-0.118, 7.473, 17.472], [7.061, 2.68, 23.438], [7.686, 11.272, 18.094], [4.252, 2.676, 23.39], [9.451, 4.422, 21.423], [2.954, 0.926, 23.014], [5.271, 7.748, 17.881], [1.482, 0.925, 21.622], [6.732, 0.931, 21.625], [8.808, 7.716, 16.202], [0.367, 2.676, 21.904], [5.423, 6.009, 19.818], [0.369, 9.676, 21.906], [1.81, 9.677, 23.436], [1.81, 2.678, 23.43], [8.207, 4.426, 23.012], [0.369, 6.175, 21.905], [9.483, 4.432, 19.376], [8.124, 3.034, 19.124], [7.642, 3.034, 16.199], [5.62, 9.68, 21.913], [5.492, 4.49, 17.658], [9.417, 7.806, 19.281], [8.186, 5.996, 19.282], [4.203, 0.929, 21.43], [3.876, 8.075, 19.254], [1.545, 6.101, 17.86], [8.206, 0.928, 23.013], [7.063, 6.177, 23.441], [1.426, 2.726, 17.886], [9.504, 2.677, 23.383], [4.253, 6.177, 23.389], [1.481, 7.926, 21.623], [5.616, 2.679, 21.914], [8.436, 9.581, 15.596], [2.877, 2.477, 19.275], [2.955, 7.925, 23.015], [2.952, 4.426, 23.014], [9.264, 1.07, 19.277], [9.45, 7.925, 21.423], [4.253, 9.676, 23.386], [2.883, 9.798, 19.126], [1.81, 6.176, 23.435], [-0.465, 9.679, 19.68], [5.421, 2.712, 19.74], [8.209, 7.926, 23.014], [7.063, 9.682, 23.44], [0.124, 2.704, 19.825], [4.124, 4.393, 19.303], [2.874, 6.221, 19.42], [4.202, 7.926, 21.43], [9.505, 6.174, 23.38], [4.202, 4.426, 21.431], [1.482, 4.428, 21.618], [9.505, 9.671, 23.382], [7.494, 6.155, 16.277], [2.758, 7.667, 17.299], [5.376, 9.704, 19.764], [-0.062, 1.288, 17.757], [1.04, 6.634, 14.377], [0.234, 6.224, 19.73], [6.731, 7.93, 21.63], [6.628, 2.547, 17.828], [6.551, 6.291, 18.098], [0.181, 4.416, 17.746], [2.84, 4.426, 17.68], [7.037, 4.917, 13.548], [1.904, 2.016, 16.203], [5.036, 1.242, 17.497], [7.035, 1.598, 12.571], [4.308, 9.412, 15.841], [7.882, 8.151, 18.011], [3.842, 4.763, 15.812], [7.389, 9.989, 13.636], [6.394, 6.738, 12.358], [1.815, 5.466, 15.686], [4.415, 3.298, 14.695], [9.517, 1.354, 15.862], [9.7, 6.392, 14.959], [5.613, 3.438, 12.761], [0.932, 1.198, 12.868], [6.222, 9.695, 17.341], [8.232, 4.585, 14.959], [3.701, 1.146, 15.431], [4.25, 6.676, 15.325]]}, "run_times": ["melt and quench of 2 cells with the learned potential PET-MAD, 64 runs (161 atoms): 2,062 to 7,058 s each on 4 vCPUs (AMD EPYC, Intel Xeon).", "r²SCAN relaxation, 128 runs (161 atoms): 92 to 856 s each on 16 vCPUs (AMD EPYC, Intel Xeon).", "HSE06 single point, 4 runs (161 atoms): 427 to 442 s each on 16 vCPUs (AMD EPYC)."]}